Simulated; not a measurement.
{"formula": "K2ScPaSe4", "space_group": "P2/m", "property": "orbital make-up of the electronic states", "method": {"name": "r²SCAN+rVV10, with Löwdin's projections of the states", "program": "our DFT code", "known_error": "In our tests on 61 crystals, our DFT code and VASP agreed within 0.05 eV on a centre and 1 point on a share nine times in ten, but another choice of orbitals often changes a share by 10 to 60% of itself, and typically moves a centre by 0.1 eV, or by 0.3 for an early metal's d and 0.7 for a metal's p."}, "notes": ["Our DFT code projects the states on free atoms' orbitals, made orthogonal by Löwdin's method, and our own script averages over energy, so counts and shares are approximate.", "A shell's centre is the mean energy of the middle 80% of its filled states, over all its element's atoms, and its marks are the means around their 10% and 90% points. Its count includes its share of the bonds, so a formally empty shell has one too.", "Energies are from the Fermi level, and states are counted down to −12 eV, or −17 for K 3p, Sc 3d, Pa 6d and Se 4p. A shell may have gaps between its marks, so its centre is a mean and needn't be a level. Weight in a distant band can pull a mark far out, and the centre too.", "In reality the 5f states of Pa are much changed by spin–orbit coupling and by correlation, which are left out, so their figures are only a rough guide.", "Densities of states are of both spins, and are converged to about 5%, except beside narrow peaks and in dips. Those at the Fermi level are averaged over about 0.1 eV, so beside a steep edge they take in its tail.", "The empty d shell of K isn't projected on, though those of Ca, Sr and Ba are. So the other atoms' figures take in part of that weight, and can read up to about a fifth higher than they would beside one of those three.", "The rest of the states lies in shells that aren't named, such as most elements' outer s, or in no orbital, as between the atoms. Most metals' empty p shells aren't projected on, so their neighbours' counts and shares take in part of that weight.", "The d shells of Sc and Pa are wide enough to take in part of the neighbours' states, so their weight in the filled states and at the Fermi level can be too high.", "These states are calculated without spin–orbit coupling, which would split Se 4p.", "The remaining notes are on the crystal's structure and ground state.", "Few compounds of Pa have been made, so a missing competing phase is likelier than usual.", "A partly filled 5f shell has several states in r²SCAN, and a calculation can end in one that is up to 0.1 eV per atom above the lowest, with another gap and another ranking of the magnetic orders.", "r²SCAN puts the filled 5f levels of protactinium too high and the empty ones too low, which can close a gap.", "r²SCAN+rVV10 can give a metal moments that are too large, or that the real one lacks, and can choose the wrong order."], "caution": "The crystal's structure or ground state is in some doubt; see the notes after the results.", "values": {"filled_shells": {"K 3p": {"electrons_per_atom": 6.0, "centre_eV": -15.35, "lower_mark_eV": -15.6, "upper_mark_eV": -14.9}, "Sc 3d": {"electrons_per_atom": 1.7, "centre_eV": null, "lower_mark_eV": null, "upper_mark_eV": -0.2}, "Pa 6d": {"electrons_per_atom": 2.6, "centre_eV": null, "lower_mark_eV": null, "upper_mark_eV": -1.0}, "Pa 5f": {"electrons_per_atom": 1.8, "centre_eV": -1.19, "lower_mark_eV": -3.6, "upper_mark_eV": -0.1}, "Se 4p": {"electrons_per_atom": 4.8, "centre_eV": -3.8, "lower_mark_eV": -5.0, "upper_mark_eV": -2.8}}, "states_at_the_fermi_level_per_eV_per_atom": 0.38, "mean_states_per_eV_per_atom_in_ranges_from_the_fermi_level": {"−1.5 to 0 eV": 0.17, "−0.3 to 0 eV": 0.5, "0 to 0.3 eV": 0.35, "0 to 1.5 eV": 1.17}, "shares_at_the_fermi_level_percent": {"Pa 5f": 48, "Sc 3d": 28, "Pa 6d": 13, "Se 4p": 5, "the rest": 6}, "states_at_the_fermi_level_per_eV_per_atom_of_its_element": {"Sc 3d": 0.84, "Pa 6d": 0.4, "Pa 5f": 1.44, "Se 4p": 0.04}}, "structure": {"cell": {"a": 7.093, "b": 4.043, "c": 7.982, "beta": 106.68}, "sites": [["K", "1a", 0, 0, 0], ["K", "1e", 0.5, 0.5, 0], ["Sc", "1f", 0, 0.5, 0.5], ["Pa", "1g", 0.5, 0, 0.5], ["Se", "2m", 0.2234, 0, 0.702], ["Se", "2n", 0.2493, 0.5, 0.2874]], "relaxed_in": "r²SCAN+rVV10", "starting_structure": "a calculated one from the Alexandria database"}, "ground_state": {"method": "r²SCAN+rVV10", "program": "our DFT code", "energy_above_hull_meV_per_atom": 33, "magnetic_order": "antiferromagnetic"}, "notes_on_the_results": {"notes": ["Part of Sc 3d lies far down, among the s bands, which pull its lower mark down to −8.3 eV, and can pull its centre too, which comes out at −3.39 eV, so neither is given as a value.", "Part of Pa 6d lies far down, among the s bands, which pull its lower mark down to −13.6 eV, and can pull its centre too, which comes out at −4.93 eV, so neither is given as a value.", "Within 1.5 eV of the Fermi level the density of states, per eV and atom and averaged over about 0.1 eV, is highest (2.10) at +1.45 eV. Unaveraged, it is under 0.002, as in a gap or a very light band, from about −2.32 to −0.47 eV.", "The remaining notes are on the crystal's structure and ground state.", "The ground state's moments on protactinium are the spins alone, without the orbital moments that spin–orbit coupling brings. The real moments on protactinium, and their order, may be quite different, or they may vanish."]}, "run_times": {"this_property": ["Our DFT code, r²SCAN+rVV10 single point with density of states (16 atoms, 135 k-points, 800-point k-mesh for the density of states, spin-polarised): 3.3 min on 16 vCPUs (Intel Xeon)."]}}